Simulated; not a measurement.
{"formula": "Pt3AgAu2", "space_group": "P-3m1", "property": "relaxed structure and formation energy", "method": {"name": "r²SCAN", "program": "dft", "known_error": "On alloys and other crystals with few anions or none in our tests, it missed measured formation enthalpies by 0.05 eV per atom and volumes by 1.5% on average. Its competing phases and elements may have used any of our builds. Put on one zero, their energies agreed within 0.13 meV per atom in nine of ten, but about one magnetic run in fifty ended in another state."}, "notes": ["A learned potential took the relaxation's first steps, and DFT finished it. No distortion of lower symmetry was looked for, except any that an order of spins or orbitals brings, so the crystal may be unstable against one.", "The values with spin–orbit coupling rest on a further run, with no atom moved. All the others leave it out.", "The hull is built from a list of measured and predicted phases of these elements, in the same method. Most of those were relaxed by a learned potential and then loosely by DFT, which in a few left the potential's cell as it was.", "In our tests the cohesive energies of 22 transition metals missed by 0.4 eV per atom on average, and a compound carries its elements' errors in proportion.", "The states at the Fermi level are averaged over about 0.1 eV.", "A label such as Pt1 counts that element's sites, in the structure's order.", "The formation energy is relative to fcc Pt, fcc Ag and fcc Au.", "Our list of phases has no other structure of this formula, so none was compared."], "structure": {"cell": {"a": 2.814, "c": 14.177}, "sites": [["Pt", "1a", 0, 0, 0], ["Pt", "2d", "1/3", "2/3", 0.3345], ["Ag", "1b", 0, 0, 0.5], ["Au", "2d", "1/3", "2/3", 0.8331]], "relaxed_in": "r²SCAN", "before_relaxation": {"source": "a calculated one from the Open Quantum Materials Database", "space_group": "P-3m1", "cell": {"a": 2.839, "c": 14.308}, "sites": [["Pt", "1a", 0, 0, 0], ["Pt", "2d", "1/3", "2/3", 0.3344], ["Ag", "1b", 0, 0, 0.5], ["Au", "2d", "1/3", "2/3", 0.8331]]}}, "values": {"formation_energy_eV_per_atom": -0.008, "energy_above_hull_meV_per_atom": 27, "cohesive_energy_eV_per_atom": 4.47, "band_gap_eV": 0.0, "states_at_fermi_level_per_eV_per_atom": 0.43, "unenhanced_sommerfeld_coefficient_mJ_per_K2_per_mol_of_atoms": 1.02, "density_g_per_cm3": 18.56, "volume_Å3_per_atom": 16.21, "magnetic_order": "none", "formation_energy_with_spin_orbit_eV_per_atom": -0.009, "band_gap_with_spin_orbit_eV": 0.0, "states_at_fermi_level_with_spin_orbit_per_eV_per_atom": 0.46, "dimensions_of_bonding": 3, "is_polar": false, "nearest_neighbours_Å": {"Ag–Ag": 2.81, "Au–Au": 2.81, "Pt–Pt": 2.81}, "neighbours": {"Pt1": "6 Pt at 2.81 Å and 6 Au at 2.87 Å [cuboctahedron]", "Pt2": "6 Pt at 2.81 Å, 3 Ag at 2.85 Å and 3 Au at 2.88 Å [cuboctahedron]", "Ag": "6 Ag at 2.81 Å and 6 Pt at 2.85 Å [cuboctahedron]", "Au": "6 Au at 2.81 Å and 6 Pt (3 at 2.87 and 3 at 2.88 Å) [cuboctahedron]"}, "lowest_mixture_of_other_formulas": [{"formula": "AgAu3", "space_group": "Pm-3m", "share_of_atoms": 0.444, "formation_energy_eV_per_atom": -0.06, "structure_is_from": "the Materials Project"}, {"formula": "Pt", "share_of_atoms": 0.444}, {"formula": "PtAg", "space_group": "R-3m", "share_of_atoms": 0.111, "formation_energy_eV_per_atom": -0.082, "structure_is_from": "the Materials Project"}], "energy_above_that_mixture_meV_per_atom": 27}, "notes_on_the_results": {"notes": ["No lower state came from starting with parallel spins. The first, coarse run had moments, which died in the relaxation."]}, "run_times": {"relaxation_and_ground_state": ["The learned potential PET-MAD, first guess at the structure, which DFT may not use (6 atoms): 12 s on 4 vCPUs (Intel Xeon).", "r²SCAN single point, 5 runs (6 atoms): from 8 s (441 k-points, light settings) to 14 s (972 k-points) on 4 vCPUs (AMD EPYC), summing to 57 s.", "r²SCAN relaxation, 3 runs (6 atoms): from 10 s to 12 s (both of those: 441 k-points, spin-polarised, 5 steps) on 16 vCPUs (AMD EPYC), summing to 33 s.", "r²SCAN single point with band energies (6 atoms, 576 k-points, bands at 231 k-points): 19 s on 4 vCPUs (AMD EPYC).", "r²SCAN single point with density of states (6 atoms, 200 k-points, 1,600-point k-mesh for the density of states): 14 s on 4 vCPUs (AMD EPYC).", "r²SCAN+SOC single point with density of states (6 atoms, 200 k-points, 1,600-point k-mesh for the density of states): 15 s on 16 vCPUs (AMD EPYC).", "Together these used 20 vCPU-minutes."]}}